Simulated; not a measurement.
{"formula": "Ca2Mg(PO4)2·2H2O", "space_group": "P-1", "property": "point defect", "of": {"defect": "H vacancy", "site": ["H", "2i", 0.0803, 0.1698, 0.6831]}, "method": {"name": "r²SCAN supercell at one k-point, searched from several starting structures in PBEsol, corrected for its size, and set against HSE06's band edges", "program": "VASP 6.6.1, with our DFT code for the band edges and the permittivity, and pydefect 0.10.1 for the correction"}, "notes": ["The remaining notes are on the crystal's structure and ground state.", "The gap in r²SCAN is typically 20 to 30% too narrow, by our tests."], "values": {"host_band_gap_eV": 7.47, "stable_charges": [1, 0, -1], "transition_levels": [{"charges": "+1/0", "above_valence_band_eV": 0.89, "below_conduction_band_eV": 6.58}, {"charges": "0/-1", "above_valence_band_eV": 1.86, "below_conduction_band_eV": 5.61}], "formation_energy_with_fermi_level_at_valence_band_top_eV": {"+1": 1.02, "0": 1.92, "-1": 3.78}, "formation_energy_with_fermi_level_in_mid_gap_eV": 0.04, "growth_for_these_energies": {"favours_the_defect": "most", "chemical_potentials_from_elements_at_0_K_eV": {"H": -1.09}, "in_equilibrium_with": ["O₂ gas at 1000 K and 1 bar", "solid Ca₅(PO₄)₃(OH) from the Materials Project", "solid Mg₃(PO₄)₂ from the Materials Project", "solid Mg₇(HPO₄)₄(PO₄)₂ from the Materials Project"]}, "opposite_growth": {"chemical_potentials_from_elements_at_0_K_eV": {"H": -0.71}, "in_equilibrium_with": ["H₂ gas at 1000 K and 1 bar"], "adds_to_formation_energy_eV": 0.38}, "unpaired_electrons": {"+1": 0, "0": 1, "-1": 0}, "capture_of_a_carrier": {"charge_before": 0, "captures": "electron", "zero_phonon_line_eV": 5.61, "relaxation_energy_eV": 1.54, "mean_phonon_energy_meV": 107, "huang_rhys_factor": 14.5, "classical_barrier_to_nonradiative_capture_eV": 2.69, "emission_peak_if_radiative_eV": 4.07, "emission_width_at_300_K_eV": 0.97}}, "structure": {"cell": {"a": 5.438, "b": 5.718, "c": 6.779, "alpha": 107.44, "beta": 97.22, "gamma": 108.65}, "sites": [["Ca", "2i", 0.3479, 0.6987, 0.2391], ["Mg", "1a", 0, 0, 0], ["H", "2i", 0.0803, 0.1698, 0.6831], ["H", "2i", 0.1457, 0.1231, 0.3974], ["P", "2i", 0.3359, 0.6658, 0.7559], ["O", "2i", 0.0686, 0.9497, 0.2779], ["O", "2i", 0.1063, 0.666, 0.8719], ["O", "2i", 0.2799, 0.3769, 0.6144], ["O", "2i", 0.3655, 0.8425, 0.6244], ["O", "2i", 0.4038, 0.2543, 0.0713]], "relaxed_in": "r²SCAN", "starting_structure": "a measured one from the Crystallography Open Database"}, "ground_state": {"method": "r²SCAN", "program": "our DFT code", "energy_above_hull_meV_per_atom": 0, "magnetic_order": "none"}, "notes_on_the_results": {"notes": ["Charges from +1 to −1 were calculated, in a supercell of 95 atoms whose images lie 10.1 Å apart. There, at one mean-value k-point, away from Γ, VASP relaxed six defect structures with PBEsol, and then, with r²SCAN, the best at each charge that the defect held. A relaxation stops, often at its first step in the second functional, once it is predicted to gain under 4 meV more in the first or 8 meV in the second, and that gain is counted. One that runs out of steps may have up to 50 meV left. The size correction (after Kumagai and Oba) uses a static permittivity of 7.0 to 9.0 by axis. Of two sites it is on the one that is lowest at a charge of −1, by 0.18 eV in PBEsol. Its other charges were started only there, and on another site its levels may differ.", "Aligned by the mean electrostatic potential, HSE06's valence-band top lies 0.83 eV below r²SCAN's, and its conduction-band bottom 0.30 eV above r²SCAN's, whose gap is 6.35 eV with the supercell's settings. Unless it is said below, a deep level stays put while those edges move, so its depth changes by that edge's shift.", "At a charge of −1, its nearest O (at first 1.00 Å away) moves about 0.05 Å inwards. At a charge of 0, with one unpaired electron and 87% of the atoms' spin on two O, its nearest O (at first 1.00 Å away) moves about 0.05 Å inwards. At a charge of +1, its nearest O (at first 1.00 Å away) moves about 0.45 Å inwards, and two O have formed a bond of 1.48 Å.", "At a charge of 0 the defect can capture an electron from the conduction-band bottom, which frees 5.61 eV. The atoms then move, by 3.1 amu^½ Å in mass-weighted distance, and give 1.54 eV to phonons, so the emission peaks at 4.07 eV. Of that relaxation, 0.50 eV is the correction for the cell's size, mostly for the ions' polarisation beyond it. The motion and its forces are only those within the cell. By the forces that set off that motion, the phonons' mean energy is 107 meV, and so the Huang–Rhys factor is 14. That makes the band 0.95 eV wide at half its height in the cold, and 0.97 eV at 300 K. The two states' parabolas cross 2.7 eV up, which is the classical barrier to capture without light. Any error in HSE06's gap passes into these energies. Stiff modes rule the phonons' mean energy, so the Huang–Rhys factor is a lower bound. In our tests in GaN, this method's emission peaks were 0.15 to 0.9 eV too low.", "H₂ and O₂ are taken as no richer than at 1000 K and 1 bar, and all else is at 0 K. With the Fermi level less than 3.70 eV below the conduction-band bottom its energy is below zero, so it would form until it had pushed the Fermi level back.", "By this method, the last hole at a charge of +1 is bound hardly more deeply, if at all, than one that traps itself in the perfect crystal, which gains 1.02 eV with its self-interaction avoided. So it may belong or pass to the host, and that charge may not be stable. HSE06 often makes so wide a gap too narrow, by a few tenths of an eV or, in the widest, by over 2 eV, so levels may lie further from one edge or both than is given, and one just inside the true gap may be missed. The edges' error also passes into the formation energies of charged states, and of those with a shallow or localised carrier."], "on_the_method": {"known_error": "This sort of defect wasn't checked systematically, but donors' levels deeper than 0.1 eV were 0.4 eV from measured ones on average, and anion vacancies' 0.6 eV; formation energies were 0.5 eV off for Schottky and Frenkel pairs, nearly all in halides, and a like calculation of neutral oxygen vacancies was 0.8 eV off."}}, "run_times": {"this_property": ["Our DFT code, r²SCAN single point (19 atoms, 60 k-points): 15 s on 4 vCPUs (Intel Xeon).", "Our DFT code, HSE06 single point with band energies (19 atoms, 36 k-points, bands at 1 k-point): 45 s on 16 vCPUs (Intel Xeon).", "Our DFT code, r²SCAN single point with band energies (19 atoms, 120 k-points, bands at 4 k-points): 6 s on 16 vCPUs (Intel Xeon).", "Our DFT code, r²SCAN DFPT Γ-point phonons, permittivity and Born charges with their ground state (19 atoms, 60 k-points, further k-points of its own for the field's response): 32 s on 16 vCPUs (AMD EPYC).", "pydefect, finite-size charge corrections, 7 runs: 2 to 4 s each on 4 vCPUs (Intel Xeon), summing to 19 s.", "Its runs, timed or not, include those on the perfect crystal, and any on an element, but not those behind its hull of competing phases."]}}